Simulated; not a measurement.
{"formula": "C14H8N2O4", "space_group": "Pc", "property": "refractive index and optical absorption", "method": {"name": "r²SCAN+rVV10 by independent particles, moved to HSE06's gap, without excitons, local fields, phonons or spin–orbit coupling", "program": "dft", "known_error": "In our tests on three crystals of molecules or rare-gas atoms the refractive index was 6 to 9% too high, partly because their relaxed cells are denser than the measured ones."}, "notes": ["Local fields, which are strong in a molecule or a molecular ion, would lower the index most along its bonds, and can halve the birefringence, though they hardly changed a carbonate's.", "The onsets rest on HSE06's gap, which is too narrow in such crystals, and leave out excitons, which lower a real edge and so take back much of that error, or reverse it. In our two tests, that gap lay 0.3 and 0.4 eV above the measured edge of absorption.", "Coordinates of k are in the reciprocal axes of the conventional cell.", "The remaining notes are on the crystal's structure and ground state.", "In a crystal of molecules, the gap in r²SCAN+rVV10 was typically 35 to 45% narrower than by G₀W₀ in our tests."], "values": {"refractive_index_at_long_wavelengths": 1.83, "electronic_permittivity": 3.36, "refractive_index_at_589_nm": 1.9, "refractive_index_at_589_nm_by_polarisation": {"at 8° from c": 1.56, "along b": 1.98, "nearly perpendicular to the bc plane": 2.11}, "birefringence_at_long_wavelengths": 0.477, "birefringence_at_589_nm": 0.548, "abbe_number": 17, "onset_of_direct_absorption_at_1_per_μm_eV": 3.86, "onset_above_band_gap_eV": 0.11, "onset_of_direct_absorption_at_10_per_μm_eV": 4.08, "direct_absorption_at_589_nm_per_μm": 0, "efficiency_of_an_ideal_solar_cell_0.5_μm_thick_by_direct_absorption_percent": 0.2}, "structure": {"cell": {"a": 12.748, "b": 6.171, "c": 7.097, "beta": 96.13}, "sites": [["C", "2a", 0, 0.0135, 0], ["C", "2a", 0.0314, 0.3607, 0.4292], ["C", "2a", 0.1079, 0.0367, 0.0406], ["C", "2a", 0.1381, 0.3218, 0.4752], ["C", "2a", 0.3801, 0.1592, 0.1885], ["C", "2a", 0.4893, 0.2265, 0.2639], ["C", "2a", 0.5027, 0.4363, 0.3374], ["C", "2a", 0.5757, 0.0883, 0.2549], ["C", "2a", 0.6021, 0.487, 0.9063], ["C", "2a", 0.6741, 0.1685, 0.321], ["C", "2a", 0.6868, 0.3755, 0.397], ["C", "2a", 0.7795, 0.0684, 0.3233], ["C", "2a", 0.7997, 0.41, 0.4598], ["C", "2a", 0.961, 0.1899, 0.4442], ["H", "2a", 0.0037, 0.5188, 0.3809], ["H", "2a", 0.1432, 0.1901, 0.0866], ["H", "2a", 0.1961, 0.4493, 0.4675], ["H", "2a", 0.2906, 0.0822, 0.5959], ["H", "2a", 0.4334, 0.462, 0.8379], ["H", "2a", 0.565, 0.0728, 0.6951], ["H", "2a", 0.6134, 0.3253, 0.9637], ["H", "2a", 0.9477, 0.149, 0.0141], ["O", "2a", 0.3086, 0.2921, 0.1673], ["O", "2a", 0.3705, 0.0478, 0.648], ["O", "2a", 0.8017, 0.1077, 0.7644], ["O", "2a", 0.8411, 0.4393, 0.0472], ["N", "2a", 0.1758, 0.127, 0.5305], ["N", "2a", 0.8521, 0.2228, 0.4054]], "relaxed_in": "r²SCAN+rVV10", "starting_structure": "a measured one from the Crystallography Open Database"}, "ground_state": {"method": "r²SCAN+rVV10", "program": "dft", "energy_above_hull_meV_per_atom": 229, "magnetic_order": "none"}, "notes_on_the_results": {"notes": ["Every transition is moved up by 0.86 eV, which makes the least direct gap 3.75 eV, as in HSE06. That is also its band gap.", "The transition across r²SCAN+rVV10's least direct gap, at the zone-boundary point k = (0.5, 0, 0), is weak: its Kane energy 2|p|²/m is 0.02 eV, as a mean over polarisations. The first transition at that point whose mean Kane energy is 1 eV or more lies 1.08 eV higher.", "Some polarisation reaches 1 per μm at 3.84 eV, and at 3.95 eV all of them do, a spread of 0.11 eV. The first polarisation lies at 42° from a and the last at 40° from a, 82° apart.", "Up to 11 eV, the mean ε₂, smoothed by 0.1 eV, has peaks of 8.2 at 4.9 eV, 3.5 at 6.4 eV, 1.0 at 7.5 eV and 1.3 at 8.9 eV.", "The remaining notes are on the crystal's structure and ground state.", "Its volume ends 9% smaller than in the measured structure from which it began. The calculation leaves out thermal and zero-point expansion."]}, "run_times": {"this_property": ["HSE06 single point with band energies (56 atoms, 18 k-points, bands at 6 k-points): 25 s on 16 vCPUs (AMD EPYC).", "r²SCAN+rVV10 single point with independent-particle optics (56 atoms, 36 k-points, 18-point k-mesh for the optics, 233 bands, k·p interpolation between the k-points): 25 s on 16 vCPUs (AMD EPYC).", "r²SCAN+rVV10 single point with independent-particle optics (56 atoms, 36 k-points, 1 k-point for the optics, 79 empty bands): 31 s on 16 vCPUs (AMD EPYC).", "Together these used 22 vCPU-minutes."]}}